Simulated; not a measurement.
{"formula": "CaH4As2O8", "space_group": "P-1", "property": "large polarons", "method": {"name": "r²SCAN, by Fröhlich's model and Feynman's solution of it, from the band masses, the Born charges and the vibrations at Γ", "program": "dft", "known_error": "In our tests on six simple semiconductors and halides, the electrons' coupling lay within 20% of the value that follows from measurements in five (listed by Devreese, arXiv:cond-mat/0004497) and was half of it in CuCl (whose measured phonon we took from memory), and holes, edges of d or f bands and compounds of Pb, Bi or Po weren't tested."}, "notes": ["Spin–orbit coupling is left out. Where an edge is made of the levels of As, other than s levels, it can change that carrier's mass severalfold, and the other values change with the mass.", "Masses are in electron masses, at the polar phonons' energy from each band edge, and α is the Fröhlich coupling. The model leaves out short-range forces, which can trap a carrier whatever its α.", "Here k is in the reciprocal vectors of the cell that is given.", "The remaining notes are on the crystal's structure and ground state.", "The gap in r²SCAN is typically 20 to 30% too narrow, by our tests."], "caution": "Some of these results are doubtful; see the notes after them.", "values": {"electron_frohlich_coupling": null, "electron_polaron_binding_meV": null, "electron_polaron_mass_m_e": null, "hole_frohlich_coupling": null, "hole_polaron_binding_meV": null, "hole_polaron_mass_m_e": null, "mean_longitudinal_polar_phonon_meV": null}, "structure": {"cell": {"a": 5.724, "b": 7.681, "c": 8.545, "alpha": 110.28, "beta": 109.77, "gamma": 92.68}, "sites": [["Ca", "2i", 0.1866, 0.8116, 0.4163], ["H", "1a", 0, 0, 0], ["H", "1h", 0.5, 0.5, 0.5], ["H", "2i", 0.1401, 0.6056, 0.7614], ["H", "2i", 0.2243, 0.4841, 0.0085], ["H", "2i", 0.4227, 0.1766, 0.0691], ["As", "2i", 0.1704, 0.2326, 0.3135], ["As", "2i", 0.4851, 0.239, 0.8427], ["O", "2i", 0.0251, 0.0924, 0.3759], ["O", "2i", 0.0327, 0.4331, 0.3284], ["O", "2i", 0.1607, 0.1361, 0.1012], ["O", "2i", 0.2201, 0.3248, 0.8131], ["O", "2i", 0.2616, 0.5987, 0.1206], ["O", "2i", 0.4237, 0.7908, 0.9539], ["O", "2i", 0.4714, 0.3325, 0.4564], ["O", "2i", 0.497, 0.9405, 0.3267]], "relaxed_in": "r²SCAN", "starting_structure": "a measured one from the Crystallography Open Database"}, "ground_state": {"method": "r²SCAN", "program": "dft", "energy_above_hull_meV_per_atom": 23, "magnetic_order": "none"}, "notes_on_the_results": {"notes": ["A vibration at Γ is imaginary, at 628i cm⁻¹, so the crystal would distort. That vibration's kinetic energy is 70% H, 17% O and 12% As.", "ε∞ is 2.75. What follows is for the undistorted crystal, and leaves out any vibration that stays imaginary with the long wave's own field. By the others, 1/ε∞ − 1/ε₀, as a mean over directions, is 0.389, which is over 1/ε∞, as it can be only in an unstable crystal. The longitudinal polar modes that screen most lie between 19 and 135 meV. One mean stands for them only roughly. Of all this, only ε∞ counts as a value.", "Electrons, at Γ: the conductivity mass is 0.51, and α uses ⟨√m⟩² = 0.51. Summed over the polar modes, α is 4.51, and with a mean phonon of 59 meV the length √(ħ/2mω) is 11.2 Å. The polaron is bound by 285 meV, and its mass is 1.6. None of these numbers for the electrons counts as a value, since the crystal would distort.", "Holes, at the zone-boundary point k = (0, 0.5, −0.5): the conductivity mass is 7.8, and α uses ⟨√m⟩² = 11. Summed over the polar modes, α is 21.98, and with a mean phonon of 60 meV the length √(ħ/2mω) is 2.4 Å. The polaron is bound by 3240 meV, and its mass is 110000. With the band's anisotropy, the coupling is taken to add to the polaron's mass as α = 29.25 would in a round band. By direction and band, the masses run from about 2.8 to 33 or more, so one mass stands for them only roughly. The polaron's binding and mass are unsure, since so strongly coupled a carrier may well trap itself and hop, which a large polaron's model doesn't describe. None of these numbers for the holes counts as a value, since the crystal would distort, and since in r²SCAN another valley at a point near k = (0.5, −0.5, 0), or a flat stretch of the band, lies within 0.05 eV of their edge, and the model leaves that out."]}, "run_times": {"this_property": ["r²SCAN DFPT Γ-point phonons, permittivity and Born charges with their ground state (30 atoms, 36 k-points, further k-points of its own for the field's response): 2.1 min on 16 vCPUs (Intel Xeon).", "r²SCAN single point with band energies, 5 runs (30 atoms, 36 k-points): from 9 s (bands at 22 k-points) to 29 s (bands at 189 k-points) on 16 vCPUs, summing to 76 s.", "Together these used 53 vCPU-minutes."]}}